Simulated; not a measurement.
{"formula": "CaCu2SnS4", "space_group": "I-42m", "property": "Mössbauer parameters", "of": {"nucleus": "119Sn"}, "method": {"name": "r²SCAN", "program": "dft", "known_error": "In our tests its isomer shifts missed 27 measured ones by 0.12 mm/s on average, and its splittings were typically a quarter off, and too large for tin(II)."}, "notes": ["The parameters are for atoms at rest. Velocities are for the γ ray of 23.87 keV. The splitting has the sign of eQVzz, for the excited level's tabulated quadrupole moment Q of −132 mb (Stone, IAEA, INDC(NDS)-0833, 2021).", "The isomer shift is against CaSnO₃ or SnO₂, from the density at the nucleus by a straight line that is fitted to the measured shifts of 27 sites. How well it ranks similar crystals hasn't been tested.", "Spin–orbit coupling is left out, which can move the gradients at and beside Sn. In our tests it moved some heavy elements' by next to nothing, and Bi's in Bi₂Se₃ by over half.", "The remaining notes are on the crystal's structure and ground state.", "r²SCAN puts Cu's and Ag's filled d levels too high, so such a compound's gap is typically 0.6 to 1.1 eV too narrow, and can close."], "values": {"sites": {"Sn": {"isomer_shift_mm_per_s": 1.52, "quadrupole_splitting_mm_per_s": 0.15, "Vzz_1e21_V_per_m2": -1.83, "asymmetry": 0, "Vzz_axis": "along c"}}}, "structure": {"cell": {"a": 5.885, "c": 10.251}, "sites": [["Ca", "2a", 0, 0, 0], ["Cu", "4d", 0, 0.5, 0.25], ["Sn", "2b", 0, 0, 0.5], ["S", "8i", 0.2279, 0.2279, 0.3539]], "relaxed_in": "r²SCAN", "starting_structure": "a calculated one from the Alexandria database"}, "ground_state": {"method": "r²SCAN", "program": "dft", "energy_above_hull_meV_per_atom": 93, "magnetic_order": "none"}, "notes_on_the_results": {"notes": ["By Löwdin's projections, Sn's valence shell holds 1.21 s and 1.99 p electrons, of which the p orbital along the axis of Vzz holds 0.66 electrons, and the two across it 0.67 each on average. These counts move charge from anions to cations, so they compare only between sites with like neighbours, and to about 0.03 electron. In our tests an imbalance of under 0.2 electron followed the gradient poorly. In a few test crystals an s electron was worth about +3.6 mm/s of shift, and a p electron −0.4."]}, "run_times": {"this_property": ["r²SCAN single point with electric field gradients (8 atoms, 245 k-points): 12 s on 4 vCPUs (AMD EPYC).", "r²SCAN single point (8 atoms, 245 k-points): 18 s on 4 vCPUs (AMD EPYC).", "Together these used 2.0 vCPU-minutes."]}}